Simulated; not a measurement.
{"formula": "TaNiIrGa", "space_group": "I-4m2", "property": "optical response and colour of a metal", "method": {"name": "r²SCAN", "program": "dft", "known_error": "In our tests on 21 metals, its reflectance near 633 nm missed the measured one by 4 percentage points in the median, but by 19 to 28 in copper, TiN and AuAl₂, and in an earlier test by 38 in VN."}, "notes": ["The spectrum is that of independent particles, without local fields or spin–orbit coupling. The free electrons' damping isn't calculated, but taken as 0.1 eV. The transitions between bands are smeared by 0.1 eV, and their lifetimes, which would smooth peaks and dips, are left out.", "A reflectance is a flat surface's at normal incidence, and the colour is that of its mirror reflection in daylight. They and ε are means over polarisations. The film is free-standing and has that mean ε, and the sunlight is AM1.5G. The sphere is far smaller than the wavelength, and a value for a range is a mean over photon energy.", "These are the figures of the magnetic order that is given, and can change much with that order. The plasma energy and colour can be far off if the moments are false.", "The lowest plasmon is taken as the first energy at which ε₁ rises through zero with an ε₂ under 2, or under 5 if that zero is sharp. The strongest peak of energy loss can lie far higher. Over 8 eV ε₁ often grazes zero, so the plasmon can be many eV wide, and another zero could have counted. Its energy hasn't been tested against measurement.", "The remaining notes are on the crystal's structure and ground state.", "r²SCAN can give a metal moments that are too large, or that the real one lacks, and can choose the wrong order."], "structure": {"cell": {"a": 4.017, "c": 7.048}, "sites": [["Ta", "2a", 0, 0, 0], ["Ni", "2c", 0, 0.5, 0.25], ["Ir", "2d", 0, 0.5, 0.75], ["Ga", "2b", 0, 0, 0.5]], "relaxed_in": "r²SCAN", "starting_structure": "a calculated one from the Alexandria database"}, "values": {"unscreened_plasma_energy_of_free_electrons_eV": 1.53, "least_unscreened_plasma_energy_over_polarisations_eV": 1.15, "polarisation_of_plasmon_and_onset": "along c", "lowest_plasmon_eV": 19.1, "interband_onset_eV": null, "reflectance_percent": {"450 nm": 52, "550 nm": 57, "633 nm": 57, "650 nm": 56}, "permittivity_at_633_nm": {"ε1": 16, "ε2": 33}, "interband_ε2": {"0.5 eV": 11, "0.75 eV": 17, "1 eV": 18, "1.25 eV": 25, "1.5 eV": 33, "2 eV": 34, "3 eV": 18, "5 eV": 13}, "colour_CIELAB": {"L*": 80, "a*": -1, "b*": 5, "C*": 5}, "sunlight_absorbed_by_an_opaque_piece_percent": 45, "daylight_through_a_10_nm_film_percent": 15, "width_of_hyperbolic_range_eV": 0.0, "absorption_of_a_small_sphere_in_water_um2_per_um3": {"400 to 700 nm": 9.5, "700 to 1350 nm": 2.0}, "mean_interband_ε2_from_800_to_2500_nm": 21}, "ground_state": {"method": "r²SCAN", "program": "dft", "energy_above_hull_meV_per_atom": 34, "magnetic_order": "ferromagnetic"}, "notes_on_the_results": {"notes": ["The free electrons' plasma energy is 1.53 eV (1.1 across c and 2.1 along c). The plasmon is given for light polarised along c, where the crystal conducts best. That polarisation's ε₁ first rises through zero at 0.25 eV, but with an ε₂ of 38 that is too damped to count as a plasmon. The lowest zero that is sharp, or has little loss, is the plasmon at 19.10 eV.", "Up to 8 eV, the mean ε₂ of the transitions between bands has a local peak of 35 at 1.6 eV. For light polarised along c, the ε₂ of the transitions between bands is already over 1 at 0.3 eV, the lowest energy that is looked at, so no onset is given. A clear window, in which it stays under 1 just above the plasmon, is looked for only where the plasmon lies under 5 eV.", "At 633 nm, depending on the polarisation, it reflects 54% across c and 63% along c, a contrast of 9 points.", "The absorption of a small sphere of it in water has no strong, clear peak between 0.5 and 5 eV, but rises to 41 μm² per μm³ by 5 eV. The sphere's plasmon needs ε₁ near −3.5 and a small ε₂.", "From 4.07 eV to 4.55 eV, ε₁ is negative for one polarisation and positive for another, and that is the widest of several such stretches. But to count as hyperbolic it has to be larger in size than ε₂ in both, and no such range is 0.05 eV wide. Within that stretch it comes nearest at 4.17 eV, where ε is 1.9 + 16i across c and −2.8 + 23i along c."]}, "run_times": {"this_property": ["r²SCAN single point with independent-particle optics (4 atoms, 3,888 k-points, 972-point k-mesh for the optics, 66 bands, k·p interpolation between the k-points, spin-polarised): 2.5 min on 4 vCPUs (AMD EPYC)."]}}